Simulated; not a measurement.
{"formula": "Y3Ni2Zn9", "space_group": "Immm", "property": "electric field gradients and quadrupole couplings", "method": {"name": "r²SCAN", "program": "our DFT code", "known_error": "In our tests on 74 crystals, 83 quadrupole couplings of various elements lay typically 10% from the measured ones, and within 25% four times in five, though small ones can be far off."}, "notes": ["The gradients are for atoms at rest. Vzz is the tensor's principal value of largest size. A coupling is the size of eQVzz/h, for the isotope's tabulated quadrupole moment Q (Stone, IAEA, INDC(NDS)-0833, 2021). A site's number counts its element's sites in the structure's order.", "The gradient at Ni is less sure than the known error says. In our repeats of gradients over 0.3 × 10²¹ V/m² that passed our other checks, our DFT code's and VASP's sizes differed by over a quarter at 17 of 48 sites of Ni and 12 of 44 of Ir, against 4% of all others."], "caution": "Some of these results are doubtful; see the notes after them.", "values": {"sites": {"Y1": {"Vzz_1e21_V_per_m2": -4.98, "asymmetry": 0.7}, "Y2": {"Vzz_1e21_V_per_m2": 4.04, "asymmetry": 0.63}, "Ni": {"Vzz_1e21_V_per_m2": -2.19, "asymmetry": 0.86, "isotope": "61Ni", "quadrupole_coupling_size_MHz": 8.56, "highest_NQR_line_MHz": 4.79}, "Zn1": {"Vzz_1e21_V_per_m2": -1.65, "asymmetry": 0.78, "Vzz_axis": "along a", "isotope": "67Zn", "quadrupole_coupling_size_MHz": 4.88, "highest_NQR_line_MHz": 1.34}, "Zn2": {"Vzz_1e21_V_per_m2": -4.64, "asymmetry": 0.85, "Vzz_axis": "along a", "isotope": "67Zn", "quadrupole_coupling_size_MHz": 13.7, "highest_NQR_line_MHz": 3.71}, "Zn3": {"Vzz_1e21_V_per_m2": 4.03, "asymmetry": 0.9, "Vzz_axis": "at 83° to its shortest bond (to Zn)", "isotope": "67Zn", "quadrupole_coupling_size_MHz": 11.9, "highest_NQR_line_MHz": 3.19}}}, "structure": {"cell": {"a": 4.221, "b": 8.906, "c": 12.475}, "sites": [["Y", "2a", 0, 0, 0], ["Y", "4i", 0, 0, 0.3068], ["Ni", "4h", 0, 0.1893, 0.5], ["Zn", "2d", 0.5, 0, 0.5], ["Zn", "8l", 0, 0.2815, 0.1236], ["Zn", "8l", 0, 0.3571, 0.339]], "relaxed_in": "r²SCAN", "starting_structure": "a calculated one from the Alexandria database"}, "ground_state": {"method": "r²SCAN", "program": "our DFT code", "energy_above_hull_meV_per_atom": 35, "magnetic_order": "none"}, "notes_on_the_results": {"notes": ["At Y1, Y2 and Ni, a coarser mesh of k-points may change the gradient by up to a quarter, or by 0.04 × 10²¹ V/m² where it is small.", "Where the asymmetry is near 1, Vzz's sign and axis say little."]}, "run_times": {"this_property": ["Our DFT code, r²SCAN single point with electric field gradients, 2 runs (14 atoms): 16 s (400 k-points) and 25 s (864 k-points) on 16 vCPUs (AMD EPYC)."]}}